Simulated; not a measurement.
{"formula": "HfVFe", "space_group": "Imma", "property": "electric field gradients and quadrupole couplings", "method": {"name": "r²SCAN", "program": "dft", "known_error": "In our tests on 74 crystals, none a known magnet or with a U, 83 quadrupole couplings lay typically 10% from the measured ones, but small ones can be far off, and in four salts with nearly degenerate d orbitals Fe's Mössbauer splittings were mostly 1.6 to 3 times too large."}, "notes": ["The gradients are for atoms at rest. Vzz is the tensor's principal value of largest size. A coupling is the size of eQVzz/h, for the isotope's tabulated quadrupole moment Q (Stone, IAEA, INDC(NDS)-0833, 2021).", "Spin–orbit coupling is left out, which can move the gradients at and beside Hf. In our tests it moved some heavy elements' by next to nothing, and Bi's in Bi₂Se₃ by over half.", "The gradients are those of the magnetic state, whose order, uneven filling of the orbitals or slight distortion can give a site a gradient or an asymmetry that the structure's symmetry forbids. Where it makes a site's atoms differ, the largest is given. An NQR line leaves out the hyperfine field of that order, which would split it.", "The remaining notes are on the crystal's structure and ground state.", "r²SCAN can give a metal moments that are too large, or that the real one lacks, and can choose the wrong order."], "caution": "Some of these results are doubtful; see the notes after them.", "values": {"sites": {"Hf": {"Vzz_1e21_V_per_m2": 5.95, "asymmetry": 0.05, "isotope": "177Hf", "quadrupole_coupling_size_MHz": 485, "highest_NQR_line_MHz": 104}, "V": {"Vzz_1e21_V_per_m2": -1.15, "asymmetry": 0.12, "Vzz_axis": "at 30° to its shortest bond (to Fe)", "isotope": "51V", "quadrupole_coupling_size_MHz": 1.45, "highest_NQR_line_MHz": 0.31}, "Fe": {"Vzz_1e21_V_per_m2": -1.3, "asymmetry": 0.35}}}, "structure": {"cell": {"a": 5.144, "b": 5.055, "c": 7.055}, "sites": [["Hf", "4e", 0, 0.25, 0.6273], ["V", "4c", 0.25, 0.25, 0.25], ["Fe", "4a", 0, 0, 0]], "relaxed_in": "r²SCAN", "starting_structure": "a calculated one from the Alexandria database"}, "ground_state": {"method": "r²SCAN", "program": "dft", "energy_above_hull_meV_per_atom": 0, "magnetic_order": "ferrimagnetic", "kind_of_order_is_decided_in_this_method": false}, "notes_on_the_results": {"notes": ["Among the atoms of V, Vzz lies along 2 different directions.", "By Löwdin's projections, V's d orbitals hold 3.96 electrons, and dxy + dx²−y² − (dxz + dyz)/2 − dz² is +0.06, with z along the axis of Vzz. These counts move charge from anions to cations, so they compare only between sites with like neighbours, and to about 0.03 electron. A positive imbalance makes Vzz more positive, but uneven p orbitals, which aren't counted, often outweigh it.", "At Hf and Fe, a coarser mesh of k-points may change the gradient by up to a quarter, or by 0.04 × 10²¹ V/m² where it is small.", "The remaining notes are on the crystal's structure and ground state.", "The magnetic order is undecided, since the lowest states are too close to rank with confidence."]}, "run_times": {"this_property": ["r²SCAN single point with electric field gradients, 2 runs (6 atoms, spin-polarised): 35 s (1,944 k-points) and 95 s (16×16×16 k-mesh) on 16 vCPUs (AMD EPYC).", "r²SCAN single point (6 atoms, 10×10×10 k-mesh, spin-polarised): 1.8 min on 4 vCPUs (AMD EPYC).", "Together these used 42 vCPU-minutes."]}}